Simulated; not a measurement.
{"film": "amorphous In–Ga oxide (In:Ga = 1:5)", "defect": "one added H", "method": "Plane-wave PAW DFT in VASP 6.6.1, with the potentials In_d, Ga_d_GW, Zn, O and H, at 450 eV, in a periodic amorphous cell of about 72 metal atoms, made self-consistent at the one k-point (¼, ¼, ¼). Each run begins with a rough one in PBEsol, which in a charged cell gives a BRMIX warning, as it starts from neutral atoms. Every run is a single point at a structure that r²SCAN relaxed in our DFT code, in a cell that a learned potential had quenched. A defect's structure is a minimum from a search about one site. It needn't be the lowest there, nor its charge the stable one. The cell has one defect for about 100 O, and a uniform background cancels any charge. Its O are matched to the perfect film's by the least movement, which also names any vacant site, and a distance from the defect is from the nearest of that site and its H. r²SCAN and LAK are meta-GGAs, and HSE06 is a screened hybrid. A quadrupole coupling, as NMR sees it, is C_Q = eQV_zz/h, where V_zz is the largest principal value in size of the electric field gradient at the nucleus, with the atoms at rest and no spin. η is that tensor's asymmetry, from 0 to 1, and near 1 the sign of C_Q means little. Q is 2.85783 for ²H, −25.58 for ¹⁷O, 772 for ¹¹⁵In, 107 for ⁷¹Ga and 122 for ⁶⁷Zn, in mb (Pyykkö, Mol. Phys. 116, 1328, 2018), the last good to 8%. The cores are frozen, so their polarisation is left out. The atoms described are any H, any hydroxyl's O, the nearest metal to any H on metal and, where electrons are trapped, the nearby metal or pair of metals whose spheres gain most s electrons in r²SCAN. Beside an H, those must also match the metals that hold the electrons in our DFT code. If that leaves no O or no metal, the most changed one is added, which is that within 4 Å whose 1s level the defect moves most, up or down. In, Ga and Zn count as bonded to O within 2.65, 2.35 and 2.5 Å, and to H within 2.45, 2.2 and 2.25, and H to O within 1.3.", "film's_making": "The film is modelled by 8 cubic, periodic and stoichiometric cells of 180 atoms, with no surface and no hydrogen of their own. A learned potential cooled each from a melt, at 10 K/ps from 1,900 to 700 K, at no pressure. r²SCAN relaxed the cells to zero pressure, though a cube keeps a shear stress of about 1 GPa, and aged them: it put a vacancy (neutral, and +2) or a proton at each O, or a hydride beside each metal atom, relaxed, undid that and relaxed again, and kept any form that was over 0.04 eV lower with no O–O or metal–metal bond. A wider search can still find lower ones. A sputtered or ALD film isn't made so, and its structure may differ.", "known_errors": "Against PySCF's r²SCAN with all electrons in 11 small molecules, the gradients at In, Ga and Zn were on average 10 to 12% too small with the usual potentials, and 2 to 4% with semicore ones, which free the next s and p shells. With either they were about 4% too small at O, and 3% too large at H. In four cells of amorphous InGaZnO₄, semicore potentials raised In's by 10%, Ga's by 9% and Zn's by 4%. No value here is corrected for that. In five defects' cells with the usual potentials, a cutoff of 600 eV or four k-points moved an element's in r²SCAN by under 1% on average. No larger cell was tried, and no second code has repeated a film.", "lab_check": "Against seven measured couplings of Zn, Ga and O in crystalline oxides and hydroxides, r²SCAN's median miss was 20%, which misses our bar of 15%, LAK's 20% and HSE06's 18%. r²SCAN's were 20 to 26% too small at three Ga, 43% at the one Zn, and up to 17% too large at three O. With semicore potentials, which we tried afterwards, its median miss was 18%. We found none at In or H, or in a film.", "series": "Quadrupole couplings: added H atoms in amorphous In–Ga oxide (In:Ga = 1:5)", "cell": {"name": "cell 4, site 110", "atoms_with_no_defect": "In12 Ga60 O108", "side_Å": 13.06, "film's_density_g/cm³": 5.5}, "charge": "+1", "hydrogen_is": "a hydroxyl", "atoms_within_4_Å_of_the_defect_or_described_below,_by_their_numbers_in_this_cell,_xyz_in_Å": "H 180: 0.00 0.00 0.00; O 110: 0.86 -0.07 -0.46; O 94: -1.20 1.34 0.75; Ga 43: 1.50 1.69 -0.77; O 87: -0.43 -1.39 1.96; Ga 56: 1.00 -1.81 -1.54; O 175: -0.93 -1.86 -1.55; Ga 16: -1.95 1.97 -0.78; O 177: -1.02 1.50 -2.26; Ga 55: 1.24 -0.85 2.51; O 119: -2.89 -0.88 0.35; In 10: -2.15 -0.10 2.17; Ga 33: -0.51 2.41 2.10; O 174: 1.27 1.95 2.31; Ga 52: -2.24 -2.39 -0.41; O 134: 0.86 3.23 0.00; Ga 58: 3.36 -0.56 0.08; In 2: -1.12 -0.47 -3.22; O 153: 2.88 -0.36 1.87; O 129: 3.28 1.24 -0.53; O 126: 2.92 -1.71 -1.28; O 111: 0.92 -1.39 -3.34; O 98: 1.77 2.08 -2.56; O 84: 1.21 -3.53 -0.83; Ga 25: -0.03 -3.40 2.00; O 135: -1.47 1.41 3.41", "about_this_form": ["The film doesn't go back once this defect is undone, so its changes include a lasting rearrangement."], "nuclei": [{"nucleus": "²H of atom 180", "is": "a hydroxyl's H", "neighbours_(and_how_many_O_each_metal_has)": "nearest O at 0.977 and 1.95 Å; its O has Ga at 1.90 Å (4 O), Ga at 2.06 Å (5 O)", "C_Q_MHz": {"r²SCAN": 0.257, "LAK": 0.257, "HSE06": 0.259}, "η": {"r²SCAN": 0.05, "LAK": 0.05, "HSE06": 0.05}}, {"nucleus": "¹⁷O of atom 110", "is": "a hydroxyl's O", "neighbours_(and_how_many_O_each_metal_has)": "Ga at 1.90 Å (4 O), Ga at 2.06 Å (5 O); H at 0.977 Å", "from_the_defect_Å": 0.98, "in_the_perfect_film": "Ga at 1.88 Å (4 O), Ga at 1.98 Å (5 O), Ga at 2.18 Å (5 O)", "moved_from_there_Å": 0.57, "in_the_perfect_film_in_r²SCAN": {"C_Q_MHz": 4.16, "η": 0.81}, "C_Q_MHz": {"r²SCAN": 6.4, "LAK": 6.31, "HSE06": 6.52}, "η": {"r²SCAN": 0.57, "LAK": 0.66, "HSE06": 0.56}}, {"nucleus": "¹¹⁵In of atom 10", "is": "the most changed metal within 4 Å", "neighbours": "O at 2.07, 2.11, 2.16, 2.18, 2.24 and 2.24 Å; nearest metal Ga at 2.88 Å", "from_the_defect_Å": 3.06, "in_the_perfect_film": "O at 2.08, 2.13, 2.13, 2.13, 2.17 and 2.23 Å; nearest metal Ga at 2.86 Å", "moved_from_there_Å": 0.34, "in_the_perfect_film_in_r²SCAN": {"C_Q_MHz": 156, "η": 0.76}, "C_Q_MHz": {"r²SCAN": -215, "LAK": -213, "HSE06": -227}, "η": {"r²SCAN": 0.42, "LAK": 0.41, "HSE06": 0.42}}], "other_atoms_within_4_Å": {"columns": "the atom (and its neighbours), its distance from the defect in Å, C_Q in MHz in the perfect film in r²SCAN, the same here in r²SCAN, LAK and HSE06, and η here in r²SCAN", "rows": ["O 94 (InGa2) 1.95 -4.60 -4.22 -4.02 -4.35 0.92", "Ga 43 (4 O) 2.39 -17.0 -15.7 -15.9 -16.4 0.72", "O 87 (InGa2) 2.44 -4.15 4.55 4.27 4.76 0.42", "Ga 56 (5 O) 2.58 9.6 21.7 21.9 22.5 0.31", "O 175 (InGa2) 2.60 5.22 -5.44 -5.18 -5.61 0.94", "Ga 16 (4 O) 2.88 25.0 22.0 22.0 22.5 0.29", "O 177 (InGa2) 2.90 4.81 4.67 4.27 4.89 0.54", "Ga 55 (4 O, was 5 O) 2.93 -27.0 22.9 23.1 23.8 0.88", "O 119 (InGa2) 3.04 4.73 4.58 4.28 4.76 0.82", "Ga 33 (4 O) 3.24 20.1 18.5 18.7 19.0 0.55", "O 174 (InGa2, was InGa3) 3.28 -2.16 3.72 3.53 3.86 0.68", "Ga 52 (4 O) 3.30 33.6 33.1 33.2 34.2 0.36", "O 134 (InGa2) 3.34 -3.39 -3.91 -3.84 -3.96 0.63", "Ga 58 (4 O, was 5 O) 3.41 -18.3 -19.7 -19.8 -20.5 0.22", "In 2 (6 O) 3.44 -120 -153 -150 -161 0.70", "O 153 (InGa2) 3.45 4.06 5.73 5.46 5.89 0.24", "O 129 (InGa2) 3.54 1.80 2.24 2.04 2.39 0.79", "O 126 (Ga3) 3.61 3.36 3.88 3.65 4.00 0.69", "O 111 (InGa2) 3.73 -4.34 -4.29 -3.98 -4.47 0.59", "O 98 (InGa2) 3.74 5.14 4.80 4.47 5.03 0.30", "O 84 (InGa2) 3.83 4.05 4.11 3.74 4.39 0.10", "Ga 25 (5 O, was 4 O) 3.94 -22.0 14.1 14.2 14.7 0.91", "O 135 (InGa2) 3.97 5.21 5.37 4.96 5.60 0.33"]}, "run_times": ["r²SCAN ground state, with core levels and field gradients, in VASP, 2 runs (180 to 181 atoms): 614 to 686 s each on 16 vCPUs (Intel Xeon).", "LAK ground state, with core levels and field gradients, in VASP (181 atoms): 647 s on 16 vCPUs (AMD EPYC).", "HSE06 ground state, with core levels and field gradients, in VASP (181 atoms): 2,475 s on 16 vCPUs (Intel Xeon)."]}